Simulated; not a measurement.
{"formula": "LiH2PO4", "space_group": "Pna2_1", "property": "lattice thermal conductivity", "of": {"temperature_K": 300}, "method": {"name": "the phonons' Boltzmann equation with three-phonon, four-phonon and isotope scattering, and wave-like tunnelling between branches, on forces from r²SCAN", "program": "The DFT code, and phono3py 4.13, with our own scripts for the force constants, the four-phonon rates and the isotopes' scattering", "known_error": "In our test of r²SCAN near 300 K on 44 crystals that are bonded in three dimensions, it lay typically 13% above single crystals' measured values and 50% above polycrystals', and one in ten was off by a factor of 2. None of those was a metal or a magnet, or held hydrogen. Our first tests had four-phonon rates from the quartic constants alone. With this record's method, on r²SCAN's or r²SCAN+rVV10's forces from the DFT code, 68 crystals' conductivities near 300 K lay a median of 12% above their measured values, and missed them by a factor of 1.3 on average. Most of those have no molecular ion."}, "notes": ["The conductivity is a mean over directions, for the perfect lattice as it is at 0 K, whether or not that survives to this temperature.", "The force constants were fitted to the forces in 70 randomly displaced supercells, with Born charges found by perturbation theory with r²SCAN.", "The strongest bonds set the cubic forces' share, which says little of a loosely held atom.", "The carriers' medians are weighted by the heat that each mode carries, and that of the free path needn't be the product of the other two. These medians follow whichever modes still carry the heat, so more scattering can raise them.", "Branches are counted from the lowest at each wavevector.", "The phonons' mesh has 175 wavevectors, and a listed mode's share of the heat is that of all its equivalent wavevectors together. The modes nearest Γ also stand for the longer waves that the mesh misses, so their shares, and those of the lowest frequencies, depend on the mesh.", "Tunnelling between branches is in the conductivity, and is left out of the shares of the heat and of the medians.", "Hydrogen's zero-point motion is large, and its effect on the force constants is left out. In our test, r²SCAN gave LiH 1.5 times its measured conductivity, and NaH 3 times a pressed pellet's.", "An element's sites are numbered in the order in which the structure lists them.", "Wavevectors q are in the reciprocal axes of the conventional cell.", "The remaining notes are on the crystal's structure and ground state.", "The gap in r²SCAN is typically 20 to 30% too narrow, by our tests."], "values": {"conductivity_W_per_m_K": 3.4, "conductivity_by_axis_W_per_m_K": {"a": 2.9, "b": 3.6, "c": 3.5}, "isotopically_pure_conductivity_W_per_m_K": 3.4, "conductivity_in_100_nm_grains_W_per_m_K": 2.5, "conductivity_by_axis_within_one_100_nm_grain_W_per_m_K": {"a": 2.2, "b": 2.7, "c": 2.7}, "frequency_below_which_heat_is_carried_in_100_nm_grains_cm-1": {"50%": 59, "90%": 185}, "percent_of_heat_by_the_lowest_three_branches_in_100_nm_grains": 68, "lattice_thermal_diffusivity_mm2_per_s": 1.6, "isochoric_heat_capacity_MJ_per_m3_K": 2.14, "heat_carriers": {"median_free_path_nm": null, "median_speed_km_per_s": 2.7, "median_lifetime_ps": null, "percent_of_heat_capacity_that_carries_half_the_heat": null}, "frequency_below_which_heat_is_carried_cm-1": {"50%": 50, "90%": 161}, "percent_of_heat_by_frequency_cm-1": {"0 to 25": 5, "25 to 50": 45, "50 to 75": 26, "75 to 100": 5, "100 to 125": 3, "125 to 150": 4, "150 to 175": 3, "175 to 200": 3, "200 to 225": 1, "over 225": 4}, "percent_of_heat_by_branch": {"1": 31, "2": 29, "3": 17, "4": 2, "5": 2, "6": 1, "7 to 96": 18}, "modes_that_carry_the_most_heat": [{"branch": 2, "at": "q = (0, 1/5, 0)", "equivalent_wavevectors": 2, "frequency_cm-1": 29, "speed_km_per_s": 3.3, "lifetime_ps": null, "percent_of_heat": null}, {"branch": 2, "at": "q = (1/7, 0, 1/5)", "equivalent_wavevectors": 4, "frequency_cm-1": 39, "speed_km_per_s": 3.1, "lifetime_ps": null, "percent_of_heat": null}, {"branch": 2, "at": "q = (0, 0, 1/5)", "equivalent_wavevectors": 2, "frequency_cm-1": 31, "speed_km_per_s": 3.1, "lifetime_ps": null, "percent_of_heat": null}, {"branch": 1, "at": "q = (1/7, 1/5, 0)", "equivalent_wavevectors": 4, "frequency_cm-1": 31, "speed_km_per_s": 2.7, "lifetime_ps": null, "percent_of_heat": null}, {"branch": 1, "at": "q = (1/7, 0, 0)", "equivalent_wavevectors": 2, "frequency_cm-1": 23, "speed_km_per_s": 3.1, "lifetime_ps": null, "percent_of_heat": null}, {"branch": 3, "at": "q = (1/7, 0, 0)", "equivalent_wavevectors": 2, "frequency_cm-1": 35, "speed_km_per_s": 4.3, "lifetime_ps": null, "percent_of_heat": null}, {"branch": 1, "at": "q = (1/7, 1/5, 1/5)", "equivalent_wavevectors": 8, "frequency_cm-1": 41, "speed_km_per_s": 2.5, "lifetime_ps": null, "percent_of_heat": null}, {"branch": 1, "at": "q = (1/7, 0, 1/5)", "equivalent_wavevectors": 4, "frequency_cm-1": 32, "speed_km_per_s": 2.6, "lifetime_ps": null, "percent_of_heat": null}], "heat_capacity_weighted_anharmonic_linewidth_percent_of_frequency": 2.2, "cubic_forces_at_classical_thermal_displacements_percent_of_harmonic": 16, "four_phonon_percent_of_heat_carrying_phonons_scattering": 9, "tunnelling_percent_of_conductivity": 13}, "structure": {"cell": {"a": 6.249, "b": 7.606, "c": 6.862}, "sites": [["Li", "4a", 0.0128, 0.2299, 0], ["H", "4a", -0.0217, 0.1055, 0.5627], ["H", "4a", 0.0452, 0.6415, 0.8859], ["P", "4a", 0.2022, 0.571, 0.1732], ["O", "4a", 0.0667, 0.4087, 0.1936], ["O", "4a", 0.0695, 0.004, 0.5994], ["O", "4a", 0.1154, 0.6951, 0.0057], ["O", "4a", 0.2293, 0.6854, 0.3495]], "relaxed_in": "r²SCAN", "starting_structure": "a measured one from the Crystallography Open Database"}, "ground_state": {"method": "r²SCAN", "program": "dft", "energy_above_hull_meV_per_atom": 0, "magnetic_order": "none"}, "notes_on_the_results": {"notes": ["The isotopes' scattering is by Tamura's formula, with each atom's density of modes from our own sum over 10,416 wavevectors, in place of phono3py's widths.", "The four-phonon rates are our own sum of the golden rule. Beside the quartic constants, their amplitude has the cubic ones in second order, which cancel much of the quartic term where stiff bonds swing.", "Resonances, which the three-phonon rates already count, are subtracted from the four-phonon ones, and a rate that then falls below zero is set to zero.", "In a piezoelectric crystal single modes' lifetimes are sensitive to the dynamical quadrupoles, which are left out. So the listed modes have no lifetimes or shares of the heat, and only the speed is given for the carriers.", "The conductivity would be 9% higher without four-phonon scattering, and unchanged in the relaxation-time approximation.", "Our own correction for the longest sound waves, which phono3py's mesh samples poorly, gives 17% of the conductivity.", "The grains' walls are taken to scatter every phonon. The conductivity in grains includes 0.43 W/(m K) of tunnelling, which was calculated again with the walls' scattering added to the modes' widths. The values by axis within one grain include tunnelling.", "Tunnelling isn't calculated again for the mean values without four-phonon scattering and with one isotope of each element, but is held at 0.43 W/(m K).", "By the fitted force constants, the lowest optical mode at Γ is 79 cm⁻¹, with 70% of its kinetic energy on O (31% on O2 and 16% on O3) and 28% on P; and the lowest mode of the waves that double the cell, at q = (0, 1/2, 0), is 65 cm⁻¹, with 65% of its kinetic energy on O (20% on O4 and 19% on O3) and 29% on P. A mode can be low because its atoms are heavy, so these shares needn't show which atom is held most loosely.", "A separate calculation of its harmonic spectrum, by frozen waves, found no imaginary mode at its own wavevectors."]}, "run_times": {"this_property": ["Drawing of randomly displaced supercells: 4 s on 4 vCPUs (AMD EPYC).", "r²SCAN single point, 74 runs: from 6 s (96 atoms, 4 k-points) to 27 s (160 atoms, 2×2×2 k-mesh) on 16 vCPUs, summing to 13 min.", "r²SCAN DFPT permittivity and Born charges with their ground state (32 atoms, 36 k-points, further k-points of its own for the field's response): 12 s on 16 vCPUs (AMD EPYC).", "phono3py and our own script, phonon Boltzmann transport with three-phonon scattering and randomly sampled four-phonon processes, after a fit of force constants to given forces (32 atoms, 175 three-phonon q-points): 24 min on 16 vCPUs (AMD EPYC).", "Together these used 9.8 vCPU-hours."]}}